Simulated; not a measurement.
{"formula": "CdAlNpO6", "space_group": "P-31c", "property": "orbital make-up of the electronic states", "method": {"name": "r²SCAN, with Löwdin's projections of the states", "program": "our DFT code", "known_error": "In our tests on 61 crystals, our DFT code and VASP agreed within 0.05 eV on a centre and 1 point on a share nine times in ten, but another choice of orbitals often changes a share by 10 to 60% of itself, and typically moves a centre by 0.1 eV, or by 0.3 for an early metal's d and 0.7 for a metal's p."}, "notes": ["Our DFT code projects the states on free atoms' orbitals, made orthogonal by Löwdin's method, and our own script averages over energy, so counts and shares are approximate.", "A shell's centre is the mean energy of the middle 80% of its filled states, over all its element's atoms, and its marks are the means around their 10% and 90% points. Its count includes its share of the bonds, so a formally empty shell has one too.", "What a shell has below the lowest energy that is counted, as in the 2s bands of N, O and F, is left out, so its count can be short.", "In our tests against measurement (in arXiv:1505.05245 and arXiv:2007.11150), r²SCAN put the d states of Zn and Cd 1.6 to 3.2 eV too high.", "Energies are from the valence-band top, and states are counted down to −12 eV, or −17 for Cd 4d. A shell may have gaps between its marks, so its centre is a mean and needn't be a level. Weight in a distant band can pull a mark far out, and the centre too.", "In reality the 5f states of Np are much changed by spin–orbit coupling and by correlation, which are left out, so their figures are only a rough guide.", "The shares of the highest filled and the lowest empty state are means over any states that are degenerate with them. Those within 0.3 eV can differ, since a flatter band nearby can outweigh that state.", "The rest of the states lies in shells that aren't named, such as most elements' outer s, or in no orbital, as between the atoms. Most metals' empty p shells aren't projected on, so their neighbours' counts and shares take in part of that weight.", "The d shell of Np is wide enough to take in part of the neighbours' states, so its weight in the filled states can be too high.", "The remaining notes are on the crystal's structure and ground state.", "Where empty 5f levels set the gap, that in r²SCAN can be far narrower than a hybrid functional's, and we haven't tested it against measurement.", "With spin–orbit coupling a gap in r²SCAN is usually too narrow, so it needn't be nearer the real one than the gap without."], "structure": {"cell": {"a": 5.208, "c": 9.512}, "sites": [["Cd", "2b", 0, 0, 0], ["Al", "2c", "1/3", "2/3", 0.25], ["Np", "2d", "2/3", "1/3", 0.25], ["O", "12i", 0.0154, 0.3696, 0.1412]], "relaxed_in": "r²SCAN", "starting_structure": "a calculated one from the Alexandria database"}, "values": {"filled_shells": {"Cd 4d": {"electrons_per_atom": 9.9, "centre_eV": -6.32, "lower_mark_eV": -6.7, "upper_mark_eV": -4.5}, "Al 3p": {"electrons_per_atom": 0.6, "centre_eV": -3.92, "lower_mark_eV": -5.3, "upper_mark_eV": -1.9}, "Np 6d": {"electrons_per_atom": 1.7, "centre_eV": -3.86, "lower_mark_eV": -5.8, "upper_mark_eV": -2.0}, "Np 5f": {"electrons_per_atom": 3.5, "centre_eV": -2.16, "lower_mark_eV": -4.0, "upper_mark_eV": -0.7}, "O 2p": {"electrons_per_atom": 4.7, "centre_eV": -2.51, "lower_mark_eV": -5.0, "upper_mark_eV": -0.7}}, "shares_within_0.3_eV_of_the_valence_band_top_percent": {"O 2p": 79, "Np 5f": 11, "Cd 4d": 3, "the rest": 7}, "shares_within_0.3_eV_of_the_conduction_band_bottom_percent": {"Np 5f": 94, "O 2p": 5}, "shares_of_the_highest_filled_state_percent": {"O 2p": 77, "Np 5f": 12, "Cd 4d": 3, "the rest": 7}, "shares_of_the_lowest_empty_state_percent": {"Np 5f": 98, "O 2p": 1}}, "ground_state": {"method": "r²SCAN", "program": "our DFT code", "energy_above_hull_meV_per_atom": 116, "magnetic_order": "none"}, "run_times": {"this_property": ["Our DFT code, r²SCAN single point with density of states (18 atoms, 108 k-points, 864-point k-mesh for the density of states): 9 s on 16 vCPUs (AMD EPYC)."]}}